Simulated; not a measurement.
{"formula": "ZnFe2O4", "space_group": "Fd-3m", "property": "the elastic constants, and the bulk, shear and Young's moduli, in a hybrid", "method": {"name": "small strains in a hybrid, starting from the crystal as relaxed in PBE0", "program": "dft", "run_in": "PBE0", "as_run": ["The DFT code strained the relaxed crystal in PBE0. Its stresses aren't corrected for its coarse k-mesh, since r²SCAN may not hold this insulator's state."], "in_general": "The crystal is strained slightly along each independent direction, in the hybrid that relaxed it and its own magnetic order. Each cell's atoms are relaxed on a coarse k-mesh, and r²SCAN's change of stress on a fine one corrects for that, except in a magnetic or correlated insulator, or where a strain nearly closes r²SCAN's gap. The moduli are Hill's means at 0 K. The DFT code relaxes the crystal and each strained cell's atoms, and gives the stresses. Our own scripts combine them and fit the constants."}, "notes": ["The DFT code strained the relaxed crystal in PBE0. Its stresses aren't corrected for its coarse k-mesh, since r²SCAN may not hold this insulator's state."], "values": {"bulk_modulus_in_GPa": 187, "shear_modulus_in_GPa": 79, "Young's_modulus_in_GPa": 208}, "structure": {"origin_choice": 2, "cell": {"a": 8.442}, "sites": [["Zn", "8a", 0.125, 0.125, 0.125], ["Fe", "16d", 0.5, 0.5, 0.5], ["O", "32e", 0.2604, 0.2604, 0.2604]], "relaxed_in": "PBE0", "starting_structure": "a measured one from the Crystallography Open Database"}, "notes_on_the_results": {"notes": ["Elastic constants in GPa (atoms relaxed under strains of about 1%): C₁₁ = 261, C₁₂ = 151, C₄₄ = 101.", "A polycrystal, by Hill's mean: bulk modulus 187 GPa, shear modulus 79.2 GPa, Young's modulus 208 GPa, Poisson's ratio 0.31."]}, "run_times": {"this_calculation": ["PBE0 relaxation in a fixed cell for the elastic constants, 3 runs (14 atoms, 4×4×4 k-mesh, spin-polarised): from 66 s (1 step) to 5.7 min (5 steps) on 16 vCPUs, summing to 12 min."]}}